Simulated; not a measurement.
{"formula": "PbMnH2Cl8", "space_group": "C2/m", "property": "electric field gradients and quadrupole couplings", "method": {"name": "r²SCAN+U+rVV10 (U = 1.7 eV on Mn)", "program": "dft", "known_error": "In our tests on 74 crystals, none a known magnet or with a U, 83 quadrupole couplings lay typically 10% from the measured ones, but small ones can be far off, and in four salts with nearly degenerate d orbitals Fe's Mössbauer splittings were mostly 1.6 to 3 times too large."}, "notes": ["The gradients are for atoms at rest. Vzz is the tensor's principal value of largest size. A coupling is the size of eQVzz/h, for the isotope's tabulated quadrupole moment Q (Stone, IAEA, INDC(NDS)-0833, 2021). A site's number counts its element's sites in the structure's order.", "Spin–orbit coupling is left out, which can move the gradients at and beside Pb. In our tests it moved some heavy elements' by next to nothing, and Bi's in Bi₂Se₃ by over half.", "We haven't compared a gradient at Pb with measurement, so the known error doesn't cover it.", "The gradients are those of the magnetic state, whose order, uneven filling of the orbitals or slight distortion can give a site a gradient or an asymmetry that the structure's symmetry forbids. Where it makes a site's atoms differ, the largest is given. An NQR line leaves out the hyperfine field of that order, which would split it.", "Our tests had no ²H.", "The remaining notes are on the crystal's structure and ground state.", "In our tests on five chlorides and bromides, the gap in r²SCAN with a U was up to 1.5 eV too narrow.", "r²SCAN+U+rVV10 can choose the wrong magnetic order, or give one to a crystal that really has none."], "structure": {"cell": {"a": 10.005, "b": 7.105, "c": 7.83, "beta": 96.49}, "sites": [["Pb", "2a", 0, 0, 0], ["Mn", "2c", 0, 0, 0.5], ["H", "4i", 0.2679, 0, 0.7784], ["Cl", "4i", 0.2284, 0, 0.5311], ["Cl", "4i", 0.2961, 0, 0.9529], ["Cl", "8j", 0.0025, 0.2336, 0.7035]], "relaxed_in": "r²SCAN+U+rVV10 (U = 1.7 eV on Mn)", "starting_structure": "a calculated one from the Alexandria database"}, "values": {"sites": {"Pb": {"Vzz_1e21_V_per_m2": -22.9, "asymmetry": 0.65}, "Mn": {"Vzz_1e21_V_per_m2": -2.87, "asymmetry": 0.18, "isotope": "55Mn", "quadrupole_coupling_size_MHz": 22.9, "highest_NQR_line_MHz": 6.83}, "H": {"Vzz_1e21_V_per_m2": 1.33, "asymmetry": 0.08, "isotope": "2H", "quadrupole_coupling_size_MHz": 0.092, "highest_NQR_line_MHz": 0.071}, "Cl1": {"Vzz_1e21_V_per_m2": 19.2, "asymmetry": 0.62, "Vzz_axis": "at 75° to the line to its nearest atom, an H", "isotope": "35Cl", "quadrupole_coupling_size_MHz": 37.9, "highest_NQR_line_MHz": 20.1}, "Cl2": {"Vzz_1e21_V_per_m2": 21.8, "asymmetry": 0.37, "Vzz_axis": "towards a neighbouring H", "isotope": "35Cl", "quadrupole_coupling_size_MHz": 43.1, "highest_NQR_line_MHz": 22.0}, "Cl3": {"Vzz_1e21_V_per_m2": 17.4, "asymmetry": 0.59, "Vzz_axis": "towards a neighbouring Mn", "isotope": "35Cl", "quadrupole_coupling_size_MHz": 34.3, "highest_NQR_line_MHz": 18.1}}}, "ground_state": {"method": "r²SCAN+U+rVV10", "program": "dft", "energy_above_hull_meV_per_atom": 54, "magnetic_order": "antiferromagnetic"}, "notes_on_the_results": {"notes": ["By Löwdin's projections, Cl1's p orbital along the axis of Vzz holds 1.60 electrons, and the two across it 1.89 each on average; Cl2's p orbital along the axis of Vzz holds 1.48 electrons, and the two across it 1.92 each on average; Cl3's p orbital along the axis of Vzz holds 1.62 electrons, and the two across it 1.88 each on average. These counts move charge from anions to cations, so they compare only between sites with like neighbours, and to about 0.03 electron. In our tests such counts followed large changes of a gradient, but not always those of about 10%.", "The remaining notes are on the crystal's structure and ground state.", "The crystal's relaxation began in space group P-1 with 12 atoms in the primitive cell, and ended within 0.03 Å of the higher symmetry of space group C2/m."]}, "run_times": {"this_property": ["r²SCAN+U+rVV10 single point with electric field gradients (24 atoms, 72 k-points, spin-polarised): 39 s on 16 vCPUs (Intel Xeon).", "r²SCAN+U+rVV10 single point (24 atoms, 72 k-points, spin-polarised): 55 s on 16 vCPUs (Intel Xeon).", "Together these used 25 vCPU-minutes."]}}